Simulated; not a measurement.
{"series": "Single impacts of Cl at 25 eV on bare amorphous InGaZnO₄, along the normal", "what_changes": "the aim", "about": "These values are gathered from the members' own records, and the series may have further members that aren't given here. A pair of members is compared in the methods that have both. The methods disagree on it if two put it in opposite orders, each by more than any stated margin, and it's otherwise too close to tell if one is within that margin. Signs are counted likewise. A percentage is null where the mean size is within the margin. Agreement between methods doesn't show that they're right.", "quantities": [{"quantity": "the share of its energy that the projectile takes away, in %", "methods_and_checks": ["Each value is from one trajectory of a neutral atom into a slab at rest, by Born–Oppenheimer dynamics in VASP in the functional that is named. It hasn't been checked against measurements. The periodic cells are small, which can change what leaves and the damage. Such cells were tested against much larger ones with Ar, on a learned potential. Where either cell lost an atom off its top, both lost as many in about 70%. The counts of broken bonds differed by 28% of their mean. Bonds are judged by distance."], "members": [{"member": "a point 0.1 Å from the highest In atom", "note": "In r²SCAN: The Cl is reflected, and keeps 5.96 eV (23.9% of its energy). Nothing else leaves within 240 fs. The computing time ran out before the impact was over, so the slab wasn't relaxed. The run in r²SCAN was stopped early, at 240 fs. Its own record lists a doubt.", "r²SCAN": 23.9}, {"member": "point 1 of an evenly scattered sequence", "note": "In r²SCAN: The Cl stays, and once relaxed lies 0.8 Å beneath the host's top, bonded to 2 Ga and 1 O (1.70 to 2.71 Å). Nothing leaves within 270 fs. Once relaxed, atoms of the slab that have moved by over 1 Å: 2 Ga, 1 Zn and 3 O (the deepest began 4.4 Å beneath the host's top). The furthest move is 1.96 Å. Bonds between its remaining atoms that are broken: 3 Ga–O, 2 Zn–O and 1 In–O. New ones: 4 Zn–O, 2 Ga–O and 1 In–O (2.00 to 2.35 Å).", "r²SCAN": 0.0}]}, {"quantity": "the projectile's greatest depth beneath the host's highest atom, in Å", "methods_and_checks": ["Each value is from one trajectory of a neutral atom into a slab at rest, by Born–Oppenheimer dynamics in VASP in the functional that is named. It hasn't been checked against measurements."], "members": [{"member": "a point 0.1 Å from the highest In atom", "note": "The run in r²SCAN was stopped early, at 240 fs. Its own record lists a doubt.", "r²SCAN": -0.25}, {"member": "point 1 of an evenly scattered sequence", "r²SCAN": 1.64}]}, {"quantity": "the greatest kinetic energy of any of the slab's atoms, in eV", "methods_and_checks": ["Each value is from one trajectory of a neutral atom into a slab at rest, by Born–Oppenheimer dynamics in VASP in the functional that is named. It hasn't been checked against measurements."], "members": [{"member": "a point 0.1 Å from the highest In atom", "note": "The run in r²SCAN was stopped early, at 240 fs. Its own record lists a doubt.", "r²SCAN": 14.25}, {"member": "point 1 of an evenly scattered sequence", "r²SCAN": 9.62}]}, {"quantity": "the potential energy at the step with the greatest force on the projectile, in eV", "methods_and_checks": ["Single points in VASP on structures from one r²SCAN trajectory for each member, counted from the slab at rest and the projectile far away. All the methods share those structures, and what an impact leaves is partly chance, so their agreement doesn't make a jump between members a trend. No such energy has been checked against a measurement."], "members": [{"member": "a point 0.1 Å from the highest In atom", "note": "The run in r²SCAN was stopped early, at 240 fs. Its own record lists a doubt.", "r²SCAN": 18.47, "r²SCAN+rVV10": 18.34, "PBEsol": 17.56, "RPBE": 19.07}, {"member": "point 1 of an evenly scattered sequence", "r²SCAN": 12.25, "r²SCAN+rVV10": 12.03, "PBEsol": 11.13, "RPBE": 12.88}], "agreement": {"margin": 0.2, "all methods": {"on_each_member's_sign": {"agree": 2, "disagree": 0}, "on_each_pair's_order": {"agree": 1, "disagree": 0}}, "r²SCAN+rVV10 against r²SCAN": {"on_each_member's_sign": {"agree": 2, "disagree": 0}, "on_each_pair's_order": {"agree": 1, "disagree": 0}, "mean_difference": -0.175, "mean_absolute_difference_as_percent_of_the_mean_size": 1.1, "mean_absolute_difference_in_changes_between_members_as_percent_of_their_mean_size": 1.4}, "PBEsol against r²SCAN": {"on_each_member's_sign": {"agree": 2, "disagree": 0}, "on_each_pair's_order": {"agree": 1, "disagree": 0}, "mean_difference": -1.01, "mean_absolute_difference_as_percent_of_the_mean_size": 6.6, "mean_absolute_difference_in_changes_between_members_as_percent_of_their_mean_size": 3.4}, "RPBE against r²SCAN": {"on_each_member's_sign": {"agree": 2, "disagree": 0}, "on_each_pair's_order": {"agree": 1, "disagree": 0}, "mean_difference": 0.615, "mean_absolute_difference_as_percent_of_the_mean_size": 4.0, "mean_absolute_difference_in_changes_between_members_as_percent_of_their_mean_size": 0.5}}}]}